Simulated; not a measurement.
{"formula": "SbSI", "space_group": "Pnma", "property": "effective masses", "method": {"name": "r²SCAN+rVV10 without spin–orbit coupling or phonons, as the bare bands' conductivity masses, averaged over each edge's carriers at 300 K", "program": "The DFT code and BoltzTraP2 26.3.1", "known_error": "In our tests against HSE06 with spin–orbit coupling, r²SCAN's mean masses were 8% off for the electrons of 12 semiconductors and 13% off for the holes of nine, which were mostly too light."}, "notes": ["A carrier's mass is the harmonic mean over directions.", "The distance to the next band is the least at one k-point, among the states within 0.1 eV of the edge.", "Spin–orbit coupling on its heavy atoms can change the masses markedly.", "Coordinates of k are in the reciprocal axes of the conventional cell.", "The remaining notes are on the crystal's structure and ground state.", "The gap in r²SCAN+rVV10 is typically 20 to 30% too narrow, by our tests.", "With spin–orbit coupling a gap in r²SCAN+rVV10 is usually too narrow, so it needn't be nearer the real one than the gap without."], "caution": "Some of these results are doubtful; see the notes after them.", "structure": {"cell": {"a": 10.133, "b": 4.073, "c": 9.502}, "sites": [["Sb", "4c", 0.1377, 0.25, 0.0814], ["S", "4c", 0.0247, 0.25, 0.8486], ["I", "4c", 0.1668, 0.25, 0.4488]], "relaxed_in": "r²SCAN+rVV10", "starting_structure": "a calculated one from the Materials Project"}, "values": {"electron_mass_mₑ": 0.5, "electron_masses_by_direction_mₑ": {"along b": 0.25, "along a": 0.61, "along c": 2.2}, "electron_density_of_states_mass_mₑ": 1.6, "effective_density_of_conduction_states_at_300_K_per_cm3": 5.1e+19, "conduction_bottom_at": "zone-boundary point k = (0.5, 0, 0.5)", "distance_to_the_next_conduction_band_eV": 0.0, "hole_mass_mₑ": 0.91, "hole_masses_by_direction_mₑ": {"along c": 0.71, "along b": 0.84, "along a": 1.4}, "hole_density_of_states_mass_mₑ": 2.2, "effective_density_of_valence_states_at_300_K_per_cm3": 8.2e+19, "valence_top_at": "near k = (0, 0.12, 0.23)", "distance_to_the_next_valence_band_eV": 0.0}, "ground_state": {"method": "r²SCAN+rVV10", "program": "dft", "energy_above_hull_meV_per_atom": 37, "magnetic_order": "none"}, "notes_on_the_results": {"notes": ["Two bands meet at the conduction bottom, to within 5 meV.", "With spin–orbit coupling the conduction bottom is at Γ, so the electrons' masses may differ from these.", "The remaining notes are on the crystal's structure and ground state.", "The crystal lies 37 meV per atom above another structure of this formula, a measured one (COD 1537520) in space group Pnma too, whose strongest bonds, judged by their lengths, form chains."]}, "run_times": {"this_property": ["r²SCAN+rVV10 single point with band energies, 6 runs (12 atoms, 24 k-points): from 7 s (bands at 32 k-points) to 20 s (bands at 238 k-points) on 16 vCPUs (AMD EPYC), summing to 1.7 min.", "r²SCAN+rVV10 single point with band energies (12 atoms, 24 k-points, bands at 2 k-points): 7 s on 4 vCPUs (AMD EPYC).", "BoltzTraP2, band interpolation and Boltzmann transport (12 atoms, 7 bands, 656 irreducible k-points): 18 s on 4 vCPUs (AMD EPYC).", "Together these used 28 vCPU-minutes."]}}